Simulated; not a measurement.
{"formula": "ScAu4In", "space_group": "Cmmm", "property": "Bader charges", "method": {"name": "r²SCAN, with Bader's analysis of the density", "program": "our DFT code", "known_error": "In our tests on over 100 crystals, our DFT code's and VASP's mean charges of an element differed by 0.01 e in the median, and by about 0.3 e at most, in perchlorates, where our DFT code's match a calculation with all the electrons."}, "notes": ["Sites are numbered by element in the order of the structure's list, and are given only where an element's atoms differ by 0.05 e or more.", "A Bader charge is not an oxidation state: in a salt it's usually smaller, and in an alloy it also counts how the atoms share the space.", "Our own script averages the atoms' charges, and gives any maximum of the density on a bond between two like atoms of a non-metal or metalloid to those atoms.", "Electrons between the atoms, as in an electride, count as an atom's unless the density has a maximum there.", "The values leave out spin–orbit coupling."], "structure": {"cell": {"a": 4.999, "b": 8.9, "c": 4.986}, "sites": [["Sc", "2a", 0, 0, 0], ["Au", "4i", 0, 0.3333, 0], ["Au", "4j", 0, 0.1639, 0.5], ["In", "2c", 0.5, 0, 0.5]], "relaxed_in": "r²SCAN", "starting_structure": "a calculated one from the Alexandria database"}, "values": {"mean_charges_e": {"Sc": 1.69, "Au": -0.64, "In": 0.87}, "charges_of_unlike_sites_e": {"Au1": -0.7, "Au2": -0.58}, "mean_basin_volumes_Å3": {"Sc": 10.4, "Au": 21.2, "In": 15.6}}, "ground_state": {"method": "r²SCAN", "program": "our DFT code", "energy_above_hull_meV_per_atom": 20, "magnetic_order": "none"}, "run_times": {"this_property": ["Our DFT code, r²SCAN single point with Bader charges (6 atoms, 800 k-points): 24 s on 4 vCPUs (AMD EPYC)."]}}